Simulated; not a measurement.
{"formula": "ScZr4Ru5", "space_group": "P4/mmm", "property": "Mössbauer parameters", "of": {"nucleus": "99Ru"}, "method": {"name": "r²SCAN", "program": "dft", "known_error": "In our tests its isomer shifts missed 11 measured ones by 0.06 mm/s on average, of a range of 1.9."}, "notes": ["The parameters are for atoms at rest. Velocities are for the γ ray of 89.4 keV. The coupling is eQVzz, for the excited level's tabulated quadrupole moment Q of +231 mb (Stone, IAEA, INDC(NDS)-0833, 2021). A site's number counts its element's sites in the structure's order.", "The isomer shift is against Ru metal, from the density at the nucleus by a straight line that is fitted to the measured shifts of 11 sites. Four of those are complex ions, which we calculated in salts of our own choice. We haven't compared this nucleus's calculated couplings with measured ones."], "structure": {"cell": {"a": 3.25, "c": 16.244}, "sites": [["Sc", "1a", 0, 0, 0], ["Zr", "2g", 0, 0, 0.1961], ["Zr", "2g", 0, 0, 0.3989], ["Ru", "1d", 0.5, 0.5, 0.5], ["Ru", "2h", 0.5, 0.5, 0.1015], ["Ru", "2h", 0.5, 0.5, 0.3001]], "relaxed_in": "r²SCAN", "starting_structure": "a calculated one from the Open Quantum Materials Database"}, "values": {"sites": {"Ru1": {"isomer_shift_mm_per_s": -0.05, "quadrupole_coupling_mm_per_s": 0.01, "Vzz_1e21_V_per_m2": 0.087, "asymmetry": 0, "Vzz_axis": "along c"}, "Ru2": {"isomer_shift_mm_per_s": -0.08, "quadrupole_coupling_mm_per_s": -0.01, "Vzz_1e21_V_per_m2": -0.127, "asymmetry": 0, "Vzz_axis": "along c"}, "Ru3": {"isomer_shift_mm_per_s": -0.05, "quadrupole_coupling_mm_per_s": -0.03, "Vzz_1e21_V_per_m2": -0.38, "asymmetry": 0, "Vzz_axis": "along c"}}, "mean_isomer_shift_mm_per_s": -0.06}, "ground_state": {"method": "r²SCAN", "program": "dft", "energy_above_hull_meV_per_atom": 9, "magnetic_order": "none"}, "notes_on_the_results": {"notes": ["By Löwdin's projections, Ru1's d orbitals hold 7.43 electrons, and dxy + dx²−y² − (dxz + dyz)/2 − dz² is 0.00, with z along the axis of Vzz; Ru2's d orbitals hold 7.50 electrons, and dxy + dx²−y² − (dxz + dyz)/2 − dz² is −0.01, with z along the axis of Vzz; Ru3's d orbitals hold 7.44 electrons, and dxy + dx²−y² − (dxz + dyz)/2 − dz² is +0.01, with z along the axis of Vzz. These counts move charge from anions to cations, so they compare only between sites with like neighbours, and to about 0.03 electron. A positive imbalance makes Vzz more positive, but uneven p orbitals, which aren't counted, often outweigh it."]}, "run_times": {"this_property": ["r²SCAN single point with electric field gradients, 2 runs (10 atoms): 11 s (1,176 k-points) and 18 s (2,352 k-points) on 16 vCPUs (AMD EPYC).", "r²SCAN single point (10 atoms, 484 k-points): 28 s on 4 vCPUs (AMD EPYC).", "Together these used 9.6 vCPU-minutes."]}}